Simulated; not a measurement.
{"formula": "NaPN2", "space_group": "I-42d", "property": "Seebeck coefficient against doping and temperature", "of": {"carriers": "electrons"}, "method": {"name": "Boltzmann equation at a constant relaxation time, on r²SCAN's bands with spin–orbit coupling", "program": "The DFT code and BoltzTraP2 26.3.1", "known_error": "In our only tests with gaps over 1 eV in r²SCAN, on three oxides and TiCoSb, whose gaps reach 2.2 eV, it fell short of all 14 measured coefficients, typically by a third."}, "notes": ["BoltzTraP2 interpolated the bands from 228 k-points that symmetry leaves distinct, and misses further points near the edges by about 1 meV.", "Each mass is that of one parabolic band with as many electrons and the same conductivity or Seebeck coefficient.", "The values without an axis are for grains of all orientations side by side.", "While one sign of carrier conducts, the coefficient depends on how the relaxation time changes with energy, and not on its length. The second set of values has scattering in proportion to the density of states, which in doped crystals missed measurements by more, nearly always falling short, and sometimes had the wrong sign.", "Doping only moves the Fermi level in the static crystal's bands, which is crude at 10²¹ per cm³. Phonon drag and polarons are left out, and whether the crystal can be so doped or so heated isn't calculated.", "The remaining notes are on the crystal's structure and ground state.", "The measured crystal that matches it was made under high pressure, and may be only metastable at normal pressure.", "The gap in r²SCAN is typically 20 to 30% too narrow, by our tests."], "caution": "Some of these results are doubtful; see the notes after them.", "values": {"net_doping_per_cm3": [1e+18, 1e+19, 1e+20, 1e+21], "seebeck_coefficient_microvolt_per_K": {"300 K": [-484, -289, -116, -31], "600 K": [-576, -378, -191, -63], "900 K": [-633, -435, -243, -98]}, "seebeck_coefficient_with_scattering_by_density_of_states_microvolt_per_K": {"300 K": [-433, -241, -80, -7], "600 K": [-522, -325, -142, -18], "900 K": [-573, -375, -184, -35]}, "seebeck_coefficient_by_axis_microvolt_per_K": {"a": {"300 K": [-483, -287, -115, -27], "600 K": [-572, -375, -187, -57], "900 K": [-627, -430, -238, -92]}, "c": {"300 K": [-486, -291, -118, -33], "600 K": [-579, -382, -194, -68], "900 K": [-638, -440, -248, -102]}}, "conductivity_over_relaxation_time_1e18_per_ohm_m_s": {"300 K": [0.031, 0.31, 3.0, 24], "600 K": [0.03, 0.3, 2.9, 23], "900 K": [0.028, 0.28, 2.7, 23]}, "conductivity_over_relaxation_time_by_axis_1e18_per_ohm_m_s": {"a": {"300 K": [0.023, 0.23, 2.2, 16], "600 K": [0.022, 0.21, 2.1, 16], "900 K": [0.02, 0.2, 1.9, 15]}, "c": {"300 K": [0.048, 0.48, 4.7, 40], "600 K": [0.046, 0.46, 4.5, 39], "900 K": [0.044, 0.44, 4.3, 38]}}, "fermi_level_above_the_conduction_band_bottom_eV": {"300 K": [-0.08, -0.02, 0.08, 0.34], "600 K": [-0.22, -0.1, 0.05, 0.33], "900 K": [-0.38, -0.2, 0.0, 0.31]}, "conductivity_mass_in_electron_masses": {"300 K": [0.9, 0.9, 0.93, 1.2], "600 K": [0.95, 0.95, 0.98, 1.2], "900 K": [1.0, 1.0, 1.0, 1.2]}, "seebeck_mass_in_electron_masses": {"300 K": [0.93, 0.93, 0.93, 1.0], "600 K": [0.95, 0.95, 0.96, 1.1], "900 K": [0.98, 0.98, 1.0, 1.2]}, "highest_power_factor_over_relaxation_time_1e10_W_per_m_K2_s": {"300 K": 4.2, "600 K": 11, "900 K": 22}, "doping_at_that_power_factor_per_cm3": {"300 K": 7e+19, "600 K": 2e+20, "900 K": 1e+21}, "seebeck_coefficient_at_that_power_factor_microvolt_per_K": {"300 K": -138, "600 K": -135, "900 K": -98}, "with_a_coefficient_of_at_least_100_microvolt_per_K": {"highest_power_factor_over_relaxation_time_1e10_W_per_m_K2_s": {"900 K": 22}, "doping_at_that_power_factor_per_cm3": {"900 K": 9e+20}, "seebeck_coefficient_at_that_power_factor_microvolt_per_K": {"900 K": -101}}, "gap_of_these_bands_eV": 5.3}, "structure": {"cell": {"a": 4.959, "c": 6.983}, "sites": [["Na", "4a", 0, 0, 0], ["P", "4b", 0, 0, 0.5], ["N", "8d", 0.3741, 0.25, 0.125]], "relaxed_in": "r²SCAN", "starting_structure": "a measured one from the Crystallography Open Database"}, "ground_state": {"method": "r²SCAN", "program": "dft", "energy_above_hull_meV_per_atom": 0, "magnetic_order": "none"}, "notes_on_the_results": {"notes": ["The bands have a gap of 5.30 eV, against a gap of 5.30 eV without spin–orbit coupling.", "Within 0.3 eV of their bottom, the conduction bands have minima at Γ (one valley).", "The highest power factor is sought among the dopings of 10¹⁷ to 10²¹ per cm³ that give the coefficient the carriers' own sign, and leave the Fermi level within 0.5 eV of the gap. At 900 K it is still rising at one of those limits. At 900 K its coefficient is under 100 μV/K in size, so the carriers' own conduction of heat would leave a poor thermoelectric."]}, "run_times": {"this_property": ["r²SCAN+SOC single point with band energies, 2 runs (8 atoms, 5×5×5 k-mesh): 8 s (bands at 50 k-points) and 14 s (bands at 196 k-points) on 16 vCPUs (AMD EPYC).", "r²SCAN+SOC single point with band energies (8 atoms, 5×5×5 k-mesh, bands at 22 k-points): 9 s on 4 vCPUs (AMD EPYC).", "BoltzTraP2, band interpolation and Boltzmann transport (8 atoms, 12 bands, 228 irreducible k-points): 10 s on 4 vCPUs (AMD EPYC).", "BoltzTraP2, band interpolation and search for valleys (8 atoms, 12 bands, 228 irreducible k-points): 6 s on 4 vCPUs (AMD EPYC).", "Together these used 7.5 vCPU-minutes."]}}